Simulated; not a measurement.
{"subject": "A step of wet etching: the In–Sb bond of InCl₂(H₂O)–SbH₂, attacked in water by HBr, with 3 further water molecules", "context": "The cluster is a free molecule that stands for one site of InSb, with no lattice to hold it. A metal starts with at most four neighbours here, fewer than it has in many solids, and so may react far more easily than its film. Its levels include its uptake of water, which is taken to be fast, so they aren't like for like with a nonmetal's. It can take up only the case's own few waters, which it shares with any second metal, so it may still have too few. The etchant is met in hydrobromic acid. Clusters and etchants are crossed systematically, so this needn't be a workable etch, and one step's rate isn't a film's etch rate.", "cluster_smiles": "[OH2]->[In:1]([Cl])([Cl])[SbH2:2]", "etchant_smiles": "[BrH:3]", "numbered_atoms": "1 is the centre, 2 leaves it, and 3 or an atom like it attacks. Protons on N, O, S and halogens are free to move, so the names are of the starting forms.", "total_charge": 0, "method": {"search": "A learned potential (OrbMol-v2), with a correction for the solvent that we fitted to DFT, searched at random for the complexes, intermediates and saddles, with protons passing directly or by way of the other molecules. It kept only paths on which the named etchant breaks the named bond, though a water may bind the centre too, and which leave the cluster's other bonds whole. So an attack by another of the molecules, on another bond or on a capping group may be faster. Most of that search ran on a quicker network that we taught to copy the potential, which then refined the lowest. A second search tried more of the waters on each metal, and other ways of sharing them and their protons, at the minima and saddles of the likelier paths, and a third did so again at those that then seemed to decide the barrier. DFT converged those that seemed clearly lower, and ωB97M-V chose among them. B3LYP-D4 binds each of a metal's ligands about 10 kJ/mol more weakly than ωB97M-V. That, and its liking for H₃O⁺, were then allowed for in choosing those forms, the paths and the side wells. All structures are closed shells, so no path by way of radicals, or of the solid's own electrons and holes, was searched.", "structures_and_vibrations": "B3LYP-D4 in PySCF, in a C-PCM continuum of water with SMD's radii (but at least 2 Å for metals), then converged the lowest candidates, followed each saddle downhill to both its ends by relaxations in short steps, and gave the vibrations, by differences of its forces. Its basis is def2-SVP on H to F, and def2-TZVP on heavier atoms without the main groups' f functions, with diffuse functions on N, chalcogens and halogens. Every structure, vibration and energy here is from DFT or beyond. ", "energies": "Final energies are single points by PySCF, in the def2-TZVPD basis with density fitting, in SMD's continuum of water at 25 °C, with SMD18's radii for Br and I and at least 2 Å for each metal. Elements past Kr have def2's scalar-relativistic core potentials, and there is no other relativity, no spin–orbit coupling and no counterpoise correction. The second continuum is C-PCM, with 1.2 times the van der Waals radii (1.32 Å for H, and at least 2.4 Å for metals) and no surface tensions. The values in a vacuum are on the same structures. There most ions with two or more negative charges don't bind their last electrons, which only the basis holds in. CCSD(T) is a composite estimate of its basis limit in a vacuum, with ωB97M-V's solvation energy added: Hartree–Fock in quadruple zeta, MP2's correlation extrapolated from triple and quadruple zeta (both by PySCF), and Psi4's DLPNO-CCSD(T) less its local MP2 in triple zeta, with its normal cut-offs, but for a tight one on pairs and looser ones on triples. The bases are jun-cc-pV(n+d)Z for H, B to F and Al to Cl, cc-pwCVnZ for the d block, and aug-cc-pwCVnZ less its highest diffuse shell for the heavier p block, with core potentials from Cu on. The d block's outer cores and the heavier p block's d shells are correlated, and other cores are frozen. On 14 small reactions of ours, the local approximation was 0.014 eV (0.6% of their mean size) from canonical CCSD(T) on average, and at most 0.04 eV (3%), and bound every complex a little too weakly.", "charges_and_bond_orders": "Charges, Wiberg's bond orders (both in intrinsic atomic orbitals) and frontier levels are ωB97M-V's in SMD. Atoms are numbered by their lines in that point's own structure, and angles are in degrees.", "free_energies": "A free energy adds to each method's energy the zero-point and thermal terms of a rigid rotor and harmonic oscillator, with Grimme's free-rotor entropy for soft modes, at 1 mol/L. Each state is the lowest arrangement that was found for it, with no symmetry number or entropy of conformers, so values are for one bond. Changes of conformer and of hydrogen bonds, the moves of protons away from an intermediate's centre or within the reactants' and products' complexes, and a metal's uptake of water are all taken to be fast.", "barriers_and_rates": "The barrier is the largest rise in free energy along the path, from the separate reactants, their complex, or any intermediate that is reached before that rise's top. B3LYP-D4, with estimated thermal terms, judges which minima off the path are so reached. But where such a minimum seemed deep enough to raise the barrier, and its way in lay within about 30 kJ/mol of that top, ωB97M-V at 25 °C settles it for all methods. Every method's barrier is along the path that is lowest by ωB97M-V, which needn't be its own lowest. Rates are Eyring's, with no tunnelling or recrossing. The continuum is that of pure water at 25 °C at every temperature, which is a rough stand-in for a hot or concentrated bath, and its own entropy is counted in the energy. Bringing molecules together costs a gas's entropy here, so a barrier from the separate reactants probably grows too fast with temperature, by roughly 15 kJ/mol in 100 K, and these rates give no reliable activation energy."}, "known_errors": "These calculations missed their check against measurements, in every method. On 31 measured rates of molecules in water, ωB97M-V's barriers are 13 kJ/mol (17%) off on average, which is over a hundredfold in rate. It orders 49 of 53 clearly different pairs of molecules' rates rightly, but its differences are about as far off as the measured ones are large. Against 19 etch rates of Si, Ge and their compounds, each taken as one site's barrier, it's 27 kJ/mol (30%) off, and orders only 16 of 21 clear pairs rightly, so it doesn't predict selectivities. Its 22 activation energies are 30 kJ/mol (51%) too low on average. No molecule tested an oxidation, fluoride's attack on Si, or any bond of Si or Ge but Si–O, and nothing tested HfO₂, ZrO₂, a low-k film or any III–V compound but AlN. For metals, ωB97M-V's barriers are 15 kJ/mol (29%) too low on average for eight exchanges on dissolved Al and Ga. Against nine etch rates of metals' oxides they are 44 (54%) too low, and order only 8 of 14 clear pairs rightly. In our own tests, three new searches in place of the one, with an earlier and less thorough way of following them up, moved 102 barriers by 4 kJ/mol (6%) on average, 13 of them by over 10, and by at most 26. Converging and vibrating the structures again in a triple-zeta basis on every atom moved 21 smaller cases' barriers by 1.2 kJ/mol (1.4%) on average, and by at most 4. The forces leave out the grid's response. Adding it, on a finer grid, moved 34 structures' free energies by 0.3 kJ/mol on average (0.4% of a typical barrier), and by at most 3.", "separate_reactants": {"about": "The zero of every level is the cluster alone at 1 mol/L, and the etchant together with its waters at 1 mol/L, each in the continuum. That leaves out the coming together of Br⁻ and H₃O⁺ from a dilute bath, whose free energy is +25 kJ/mol by ωB97M-V at 1 mol/L, from three waters round each. Its metal has taken up no more water there, so the other levels include any that it then binds.", "cluster": {"centre": "In2", "centre's_charge": 0.97, "centre's_neighbours": [{"atoms": "In2–Sb5", "group": "SbH₂, which leaves", "length_ang": 2.784, "bond_order": 1.0, "charge": 0.18}, {"atoms": "In2–O1", "group": "OH₂", "length_ang": 2.32, "bond_order": 0.25, "charge": -0.72, "hydrogen_bonds_accepted": 0, "angle_from_the_leaving_atom": 109}, {"atoms": "In2–Cl3", "group": "Cl", "length_ang": 2.46, "bond_order": 0.66, "charge": -0.56, "hydrogen_bonds_accepted": 0, "angle_from_the_leaving_atom": 124}, {"atoms": "In2–Cl4", "group": "Cl", "length_ang": 2.456, "bond_order": 0.66, "charge": -0.56, "hydrogen_bonds_accepted": 0, "angle_from_the_leaving_atom": 125}], "highest_filled_eV": -8.753, "lowest_empty_eV": 0.06, "imaginary_modes_counted_as_real_per_cm": ["52i"]}, "etchant_with_its_waters": {"molecules": "Br⁻ + H₃O⁺ + 2 H₂O", "highest_filled_eV": -9.061}}, "mechanism": "binding first: the metal takes a new group, beside its waters or in place of one, and the bond breaks afterwards", "lowest_path_found": [{"point": "the reactants' complex", "molecules": "InSbH₄OCl₂ + Br⁻ + H₃O⁺ + 2 H₂O", "free_energy_at_25_C_kJ_per_mol": {"ωB97M-V": 21.5, "PBE0-D3(BJ)": 14.9, "r²SCAN-D4": 19.6, "LC-ωPBE-D3(BJ)": 18.2, "ωB97M-V in C-PCM": 35.6}, "energy_without_thermal_terms_by_ωB97M-V_kJ_per_mol": -41.7, "centre": "In2", "centre's_charge": 0.92, "centre's_neighbours": [{"atoms": "In2–Sb5", "group": "SbH₂, which leaves", "length_ang": 2.779, "bond_order": 1.0, "charge": 0.18}, {"atoms": "In2–O1", "group": "OH₂", "length_ang": 2.324, "bond_order": 0.24, "charge": -0.7, "hydrogen_bonds_accepted": 1, "angle_from_the_leaving_atom": 106}, {"atoms": "In2–Cl3", "group": "Cl", "length_ang": 2.446, "bond_order": 0.69, "charge": -0.53, "hydrogen_bonds_accepted": 0, "angle_from_the_leaving_atom": 132}, {"atoms": "In2–Cl4", "group": "Cl", "length_ang": 2.486, "bond_order": 0.62, "charge": -0.54, "hydrogen_bonds_accepted": 1, "angle_from_the_leaving_atom": 119}]}, {"point": "saddle 1", "what": "Between the two ends of its descents, In2–Br6 forms.", "unstable_mode_per_cm": "39i", "that_mode_mostly_changes": ["In2–Br6"], "free_energy_at_25_C_kJ_per_mol": {"ωB97M-V": 29.1, "PBE0-D3(BJ)": 27.0, "r²SCAN-D4": 29.1, "LC-ωPBE-D3(BJ)": 28.7, "ωB97M-V in C-PCM": 29.8}, "energy_without_thermal_terms_by_ωB97M-V_kJ_per_mol": -37.9, "centre": "In2", "centre's_charge": 0.84, "centre's_neighbours": [{"atoms": "In2–Sb5", "group": "SbH₂, which leaves", "length_ang": 2.785, "bond_order": 1.0, "charge": 0.18}, {"atoms": "In2–O1", "group": "OH₂", "length_ang": 2.355, "bond_order": 0.22, "charge": -0.69, "hydrogen_bonds_accepted": 1, "angle_from_the_leaving_atom": 121}, {"atoms": "In2–Cl3", "group": "Cl", "length_ang": 2.446, "bond_order": 0.69, "charge": -0.53, "hydrogen_bonds_accepted": 0, "angle_from_the_leaving_atom": 135}, {"atoms": "In2–Cl4", "group": "Cl", "length_ang": 2.559, "bond_order": 0.53, "charge": -0.58, "hydrogen_bonds_accepted": 1, "angle_from_the_leaving_atom": 108}, {"atoms": "In2–Br6", "group": "Br", "length_ang": 3.247, "bond_order": 0.25, "charge": -0.7, "hydrogen_bonds_accepted": 2, "angle_from_the_leaving_atom": 84}]}, {"point": "intermediate 1", "what": "an intermediate with the bond whole, and a new group other than water on the metal", "molecules": "InSbH₂BrCl₂⁻ + H₃O⁺ + 3 H₂O", "free_energy_at_25_C_kJ_per_mol": {"ωB97M-V": -11.1, "PBE0-D3(BJ)": -20.4, "r²SCAN-D4": -13.4, "LC-ωPBE-D3(BJ)": -15.3, "ωB97M-V in C-PCM": -5.4}, "energy_without_thermal_terms_by_ωB97M-V_kJ_per_mol": -72.7, "centre": "In2", "centre's_charge": 0.77, "centre's_neighbours": [{"atoms": "In2–Sb5", "group": "SbH₂, which leaves", "length_ang": 2.794, "bond_order": 0.97, "charge": 0.16}, {"atoms": "In2–Cl3", "group": "Cl", "length_ang": 2.534, "bond_order": 0.55, "charge": -0.54, "hydrogen_bonds_accepted": 2, "angle_from_the_leaving_atom": 115}, {"atoms": "In2–Cl4", "group": "Cl", "length_ang": 2.536, "bond_order": 0.55, "charge": -0.55, "hydrogen_bonds_accepted": 2, "angle_from_the_leaving_atom": 114}, {"atoms": "In2–Br6", "group": "Br", "length_ang": 2.61, "bond_order": 0.72, "charge": -0.49, "hydrogen_bonds_accepted": 0, "angle_from_the_leaving_atom": 124}]}, {"point": "saddle 2", "what": "Between the two ends of its descents, H16 moves from O7 to Sb5.", "unstable_mode_per_cm": "473i", "that_mode_mostly_changes": ["O7–H16", "Sb5–H16"], "free_energy_at_25_C_kJ_per_mol": {"ωB97M-V": 70.2, "PBE0-D3(BJ)": 61.1, "r²SCAN-D4": 67.8, "LC-ωPBE-D3(BJ)": 50.6, "ωB97M-V in C-PCM": 82.3}, "energy_without_thermal_terms_by_ωB97M-V_kJ_per_mol": 21.3, "centre": "In2", "centre's_charge": 0.89, "centre's_neighbours": [{"atoms": "In2–Sb5", "group": "SbH₃, which leaves", "length_ang": 2.777, "bond_order": 0.81, "charge": 0.48}, {"atoms": "In2–Cl3", "group": "Cl", "length_ang": 2.458, "bond_order": 0.63, "charge": -0.53, "hydrogen_bonds_accepted": 1, "angle_from_the_leaving_atom": 113}, {"atoms": "In2–Cl4", "group": "Cl", "length_ang": 2.463, "bond_order": 0.63, "charge": -0.53, "hydrogen_bonds_accepted": 1, "angle_from_the_leaving_atom": 111}, {"atoms": "In2–Br6", "group": "Br", "length_ang": 2.572, "bond_order": 0.77, "charge": -0.46, "hydrogen_bonds_accepted": 0, "angle_from_the_leaving_atom": 118}], "other_changing_bonds": [{"atoms": "Sb5–H16", "length_ang": 1.787, "bond_order": 0.76}, {"atoms": "O7–H16", "length_ang": 1.526, "bond_order": 0.19}]}, {"point": "intermediate 2", "what": "an intermediate with the bond whole, and a new group other than water on the metal", "molecules": "InSbH₇O₂BrCl₂ + 2 H₂O", "free_energy_at_25_C_kJ_per_mol": {"ωB97M-V": 14.2, "PBE0-D3(BJ)": 33.1, "r²SCAN-D4": 26.4, "LC-ωPBE-D3(BJ)": 3.1, "ωB97M-V in C-PCM": 15.5}, "energy_without_thermal_terms_by_ωB97M-V_kJ_per_mol": -36.5, "centre": "In2", "centre's_charge": 1.02, "centre's_neighbours": [{"atoms": "In2–Sb5", "group": "SbH₃, which leaves", "length_ang": 3.04, "bond_order": 0.47, "charge": 0.52}, {"atoms": "In2–O1", "group": "OH₂", "length_ang": 2.301, "bond_order": 0.26, "charge": -0.75, "hydrogen_bonds_accepted": 0, "angle_from_the_leaving_atom": 81}, {"atoms": "In2–Cl3", "group": "Cl", "length_ang": 2.517, "bond_order": 0.57, "charge": -0.56, "hydrogen_bonds_accepted": 1, "angle_from_the_leaving_atom": 91}, {"atoms": "In2–Cl4", "group": "Cl", "length_ang": 2.476, "bond_order": 0.63, "charge": -0.57, "hydrogen_bonds_accepted": 0, "angle_from_the_leaving_atom": 166}, {"atoms": "In2–Br6", "group": "Br", "length_ang": 2.638, "bond_order": 0.67, "charge": -0.52, "hydrogen_bonds_accepted": 0, "angle_from_the_leaving_atom": 90}, {"atoms": "In2–O7", "group": "OH₂", "length_ang": 2.331, "bond_order": 0.24, "charge": -0.74, "hydrogen_bonds_accepted": 0, "angle_from_the_leaving_atom": 81}]}, {"point": "saddle 3", "what": "Between the two ends of its descents, In2–Sb5 breaks.", "unstable_mode_per_cm": "31i", "that_mode_mostly_changes": ["In2–Sb5"], "free_energy_at_25_C_kJ_per_mol": {"ωB97M-V": 16.9, "PBE0-D3(BJ)": 37.7, "r²SCAN-D4": 30.3, "LC-ωPBE-D3(BJ)": 10.0, "ωB97M-V in C-PCM": 16.4}, "energy_without_thermal_terms_by_ωB97M-V_kJ_per_mol": -35.7, "centre": "In2", "centre's_charge": 1.1, "centre's_neighbours": [{"atoms": "In2–Sb5", "group": "SbH₃, which leaves", "length_ang": 3.613, "bond_order": 0.19, "charge": 0.41}, {"atoms": "In2–O1", "group": "OH₂", "length_ang": 2.286, "bond_order": 0.27, "charge": -0.73, "hydrogen_bonds_accepted": 0, "angle_from_the_leaving_atom": 75}, {"atoms": "In2–Cl3", "group": "Cl", "length_ang": 2.46, "bond_order": 0.64, "charge": -0.55, "hydrogen_bonds_accepted": 0, "angle_from_the_leaving_atom": 84}, {"atoms": "In2–Cl4", "group": "Cl", "length_ang": 2.437, "bond_order": 0.67, "charge": -0.54, "hydrogen_bonds_accepted": 0, "angle_from_the_leaving_atom": 164}, {"atoms": "In2–Br6", "group": "Br", "length_ang": 2.619, "bond_order": 0.68, "charge": -0.49, "hydrogen_bonds_accepted": 1, "angle_from_the_leaving_atom": 88}, {"atoms": "In2–O7", "group": "OH₂", "length_ang": 2.236, "bond_order": 0.31, "charge": -0.74, "hydrogen_bonds_accepted": 0, "angle_from_the_leaving_atom": 73}]}, {"point": "the products' complex", "molecules": "InH₆O₃BrCl₂ + SbH₃ + H₂O", "free_energy_at_25_C_kJ_per_mol": {"ωB97M-V": -1.9, "PBE0-D3(BJ)": 27.0, "r²SCAN-D4": 12.2, "LC-ωPBE-D3(BJ)": -3.8, "ωB97M-V in C-PCM": -9.6}, "energy_without_thermal_terms_by_ωB97M-V_kJ_per_mol": -47.5, "centre": "In2", "centre's_charge": 1.16, "centre's_neighbours": [{"atoms": "In2–Sb5", "group": "SbH₃, which leaves", "length_ang": 4.817, "bond_order": 0, "charge": 0.35}, {"atoms": "In2–O1", "group": "OH₂", "length_ang": 2.291, "bond_order": 0.26, "charge": -0.73, "hydrogen_bonds_accepted": 0}, {"atoms": "In2–Cl3", "group": "Cl", "length_ang": 2.478, "bond_order": 0.62, "charge": -0.56, "hydrogen_bonds_accepted": 0}, {"atoms": "In2–Cl4", "group": "Cl", "length_ang": 2.478, "bond_order": 0.62, "charge": -0.57, "hydrogen_bonds_accepted": 0}, {"atoms": "In2–Br6", "group": "Br", "length_ang": 2.612, "bond_order": 0.7, "charge": -0.51, "hydrogen_bonds_accepted": 0}, {"atoms": "In2–O7", "group": "OH₂", "length_ang": 2.343, "bond_order": 0.23, "charge": -0.72, "hydrogen_bonds_accepted": 0}, {"atoms": "In2–O9", "group": "OH₂", "length_ang": 2.306, "bond_order": 0.25, "charge": -0.73, "hydrogen_bonds_accepted": 0}], "imaginary_modes_counted_as_real_per_cm": ["9i"]}], "barrier": {"at_25_C_kJ_per_mol": {"ωB97M-V": 81.3, "PBE0-D3(BJ)": 81.5, "r²SCAN-D4": 81.2, "LC-ωPBE-D3(BJ)": 65.9, "ωB97M-V in C-PCM": 87.7}, "range_over_the_methods_kJ_per_mol": 21.8, "that_range_as_percent_of_ωB97M-V's_barrier": 27, "by_ωB97M-V_it_runs": "from intermediate 1 to saddle 2", "its_parts_by_ωB97M-V_kJ_per_mol": {"energy_in_a_vacuum": 109.9, "the_continuum": -16.0, "zero_point_energy": -14.2, "thermal_enthalpy": -0.4, "minus_T_times_entropy": 1.9}, "the_same_rise_by_the_structures'_B3LYP-D4_kJ_per_mol": 80.5}, "rates": [{"celsius": 25, "barrier_by_ωB97M-V_kJ_per_mol": 81.3, "log10_of_the_rate_per_second_with_1_mol_per_L_of_etchant_with_its_parts_together": {"ωB97M-V": -1.5, "PBE0-D3(BJ)": -1.5, "r²SCAN-D4": -1.4, "LC-ωPBE-D3(BJ)": 1.3, "ωB97M-V in C-PCM": -2.6}}, {"celsius": 80, "barrier_by_ωB97M-V_kJ_per_mol": 81.6, "log10_of_the_rate_per_second_with_1_mol_per_L_of_etchant_with_its_parts_together": {"ωB97M-V": 0.8, "PBE0-D3(BJ)": 0.8, "r²SCAN-D4": 0.8, "LC-ωPBE-D3(BJ)": 3.1, "ωB97M-V in C-PCM": -0.8}}], "another_path": {"mechanism": "binding first: the metal takes a new group, beside its waters or in place of one, and the bond breaks afterwards", "points": ["the reactants' complex", {"point": "saddle 4", "what": "Between the two ends of its descents, H14 moves from Br6 to Sb5.", "unstable_mode_per_cm": "545i", "that_mode_mostly_changes": ["Sb5–H14", "Br6–H14"], "free_energy_at_25_C_kJ_per_mol": {"ωB97M-V": 76.2, "PBE0-D3(BJ)": 69.5, "r²SCAN-D4": 66.7, "LC-ωPBE-D3(BJ)": 62.0, "ωB97M-V in C-PCM": 75.5}, "energy_without_thermal_terms_by_ωB97M-V_kJ_per_mol": 41.1, "centre": "In2", "centre's_charge": 1.02, "centre's_neighbours": [{"atoms": "In2–Sb5", "group": "SbH₂, which leaves", "length_ang": 2.775, "bond_order": 0.86, "charge": 0.29}, {"atoms": "In2–O1", "group": "OH₂", "length_ang": 2.329, "bond_order": 0.25, "charge": -0.77, "hydrogen_bonds_accepted": 0, "angle_from_the_leaving_atom": 94}, {"atoms": "In2–Cl3", "group": "Cl", "length_ang": 2.444, "bond_order": 0.67, "charge": -0.55, "hydrogen_bonds_accepted": 0, "angle_from_the_leaving_atom": 125}, {"atoms": "In2–Cl4", "group": "Cl", "length_ang": 2.44, "bond_order": 0.68, "charge": -0.54, "hydrogen_bonds_accepted": 0, "angle_from_the_leaving_atom": 126}, {"atoms": "In2–O9", "group": "OH₂", "length_ang": 2.458, "bond_order": 0.2, "charge": -0.73, "hydrogen_bonds_accepted": 0, "angle_from_the_leaving_atom": 92}], "other_changing_bonds": [{"atoms": "Sb5–H14", "length_ang": 2.01, "bond_order": 0.46}, {"atoms": "Br6–H14", "length_ang": 1.684, "bond_order": 0.51}]}, {"point": "intermediate 3", "what": "an intermediate with the bond whole, and no new group other than water on the metal", "molecules": "InSbH₉O₃Cl₂⁺ + Br⁻ + H₂O", "free_energy_at_25_C_kJ_per_mol": {"ωB97M-V": 29.1, "PBE0-D3(BJ)": 50.0, "r²SCAN-D4": 40.7, "LC-ωPBE-D3(BJ)": 17.9, "ωB97M-V in C-PCM": 29.5}, "energy_without_thermal_terms_by_ωB97M-V_kJ_per_mol": -25.5, "centre": "In2", "centre's_charge": 1.16, "centre's_neighbours": [{"atoms": "In2–Sb5", "group": "SbH₃, which leaves", "length_ang": 2.922, "bond_order": 0.58, "charge": 0.58}, {"atoms": "In2–O1", "group": "OH₂", "length_ang": 2.278, "bond_order": 0.27, "charge": -0.73, "hydrogen_bonds_accepted": 0, "angle_from_the_leaving_atom": 167}, {"atoms": "In2–Cl3", "group": "Cl", "length_ang": 2.473, "bond_order": 0.64, "charge": -0.56, "hydrogen_bonds_accepted": 0, "angle_from_the_leaving_atom": 98}, {"atoms": "In2–Cl4", "group": "Cl", "length_ang": 2.469, "bond_order": 0.65, "charge": -0.56, "hydrogen_bonds_accepted": 0, "angle_from_the_leaving_atom": 99}, {"atoms": "In2–O7", "group": "OH₂", "length_ang": 2.288, "bond_order": 0.27, "charge": -0.74, "hydrogen_bonds_accepted": 0, "angle_from_the_leaving_atom": 86}, {"atoms": "In2–O9", "group": "OH₂", "length_ang": 2.316, "bond_order": 0.25, "charge": -0.73, "hydrogen_bonds_accepted": 0, "angle_from_the_leaving_atom": 89}], "imaginary_modes_counted_as_real_per_cm": ["58i"]}, {"point": "saddle 5", "what": "Between the two ends of its descents, In2–Br6 forms.", "unstable_mode_per_cm": "43i", "that_mode_mostly_changes": ["In2–Br6"], "free_energy_at_25_C_kJ_per_mol": {"ωB97M-V": 48.8, "PBE0-D3(BJ)": 63.8, "r²SCAN-D4": 60.8, "LC-ωPBE-D3(BJ)": 32.9, "ωB97M-V in C-PCM": 54.7}, "energy_without_thermal_terms_by_ωB97M-V_kJ_per_mol": -6.7, "centre": "In2", "centre's_charge": 1.07, "centre's_neighbours": [{"atoms": "In2–Sb5", "group": "SbH₃, which leaves", "length_ang": 2.835, "bond_order": 0.68, "charge": 0.62}, {"atoms": "In2–O1", "group": "OH₂", "length_ang": 2.302, "bond_order": 0.27, "charge": -0.74, "hydrogen_bonds_accepted": 0, "angle_from_the_leaving_atom": 90}, {"atoms": "In2–Cl3", "group": "Cl", "length_ang": 2.42, "bond_order": 0.7, "charge": -0.52, "hydrogen_bonds_accepted": 0, "angle_from_the_leaving_atom": 151}, {"atoms": "In2–Cl4", "group": "Cl", "length_ang": 2.452, "bond_order": 0.66, "charge": -0.55, "hydrogen_bonds_accepted": 0, "angle_from_the_leaving_atom": 105}, {"atoms": "In2–Br6", "group": "Br", "length_ang": 3.45, "bond_order": 0.18, "charge": -0.71, "hydrogen_bonds_accepted": 2, "angle_from_the_leaving_atom": 69}, {"atoms": "In2–O7", "group": "OH₂", "length_ang": 2.305, "bond_order": 0.26, "charge": -0.74, "hydrogen_bonds_accepted": 0, "angle_from_the_leaving_atom": 90}]}, "intermediate 2", "saddle 3", "the products' complex"], "barrier_at_25_C_kJ_per_mol": {"ωB97M-V": 87.3, "PBE0-D3(BJ)": 89.8, "r²SCAN-D4": 80.1, "LC-ωPBE-D3(BJ)": 77.3, "ωB97M-V in C-PCM": 81.0}}, "net_reaction": {"about": "That bond's reaction with the neutral reagent, between separate molecules in the continuum with no explicit water, each at 1 mol/L but for water, which is pure. Against eight measured equilibria, ωB97M-V's net reactions are 28 kJ/mol (109%) too favourable for the four in which HF replaces a borate's OH, and 6 (47%) off on average for the rest.", "smiles": "Br + [OH2]->[In]([Cl])([Cl])[SbH2] >> [OH2]->[In]([Cl])([Cl])[Br] + [SbH3]", "free_energy_at_25_C_kJ_per_mol": {"ωB97M-V": -29.2, "PBE0-D3(BJ)": -21.3, "r²SCAN-D4": -25.9, "LC-ωPBE-D3(BJ)": -33.9, "CCSD(T)": -30.1, "ωB97M-V in C-PCM": -28.1}, "energy_without_thermal_terms_by_ωB97M-V_kJ_per_mol": -27.4}, "starts_in_the_search": 9734, "series": ["InCl₂(H₂O) bound to an element of group V, in which what changes is the group that leaves", "InCl₂(H₂O)–SbH₂ with each etchant"], "structures_ang": {"the separate cluster": ["O 0.270 -1.469 0.713", "In 0.158 0.838 0.497", "Cl -1.489 1.176 2.294", "Cl 2.294 1.158 1.666", "Sb -0.308 1.463 -2.175", "H 0.198 -1.806 1.624", "H -0.432 -1.922 0.213", "H -1.553 0.276 -2.203", "H 0.862 0.286 -2.627"], "the reactants' complex": ["O 0.725 0.637 -1.647", "In 0.571 1.949 0.266", "Cl 2.156 3.648 -0.500", "Cl -1.606 2.933 -0.424", "Sb 0.644 0.169 2.398", "Br 3.090 -1.488 -1.374", "O -1.217 -1.151 -1.139", "O 0.385 -2.786 -0.036", "O -2.748 0.043 0.529", "H 0.768 1.113 -2.495", "H 1.522 0.026 -1.618", "H -0.121 1.344 3.395", "H 2.197 0.744 2.860", "H 1.257 -2.470 -0.383", "H -1.835 -0.706 -0.443", "H -0.585 -0.443 -1.448", "H -0.614 -1.848 -0.656", "H 0.416 -2.590 0.916", "H -2.450 -0.110 1.441", "H -2.555 0.988 0.356"], "saddle 1": ["O 0.737 0.530 -1.850", "In 0.739 1.675 0.208", "Cl 2.172 3.530 -0.492", "Cl -1.492 2.640 -0.594", "Sb 0.300 0.325 2.604", "Br 3.216 -0.395 -0.139", "O -0.917 -1.471 -1.130", "O 0.806 -2.614 0.349", "O -2.658 -0.211 0.239", "H 0.630 1.066 -2.657", "H 1.636 0.130 -1.878", "H -0.698 1.610 3.167", "H 1.692 1.074 3.279", "H 1.589 -2.019 0.252", "H -1.645 -1.005 -0.562", "H -0.376 -0.739 -1.538", "H -0.260 -1.967 -0.495", "H 0.550 -2.528 1.283", "H -3.566 -0.356 -0.073", "H -2.455 0.727 0.026"], "intermediate 1": ["O -2.272 -0.118 -0.251", "In 2.159 -0.129 -0.109", "Cl 1.156 -2.276 0.791", "Cl 1.251 -0.222 -2.475", "Sb 1.464 2.196 1.276", "Br 4.614 -0.903 -0.543", "O -1.234 -0.479 2.079", "O -1.117 1.803 -1.523", "O -1.211 -2.129 -1.473", "H -1.913 -0.939 -0.753", "H -1.840 0.691 -0.710", "H 3.119 2.506 1.625", "H 1.298 1.285 2.726", "H -0.463 -1.042 1.858", "H -0.849 0.320 2.477", "H -1.883 -0.189 0.695", "H -0.723 2.452 -0.916", "H -0.350 1.331 -1.909", "H -0.593 -1.679 -2.084", "H -0.616 -2.478 -0.780"], "saddle 2": ["O -1.707 0.289 -1.470", "In 2.328 1.068 -1.077", "Cl 2.714 -1.298 -1.620", "Cl 0.833 1.823 -2.882", "Sb 1.134 1.410 1.407", "Br 4.580 2.228 -1.525", "O -2.029 0.490 1.284", "O -1.264 -2.084 1.781", "O -0.406 -2.100 -0.811", "H -1.034 0.845 -1.909", "H -0.868 -1.284 -1.108", "H 1.464 2.982 1.914", "H 2.021 0.513 2.524", "H -2.450 0.244 -2.092", "H -2.029 0.476 0.297", "H -0.607 1.011 1.467", "H -0.856 -2.165 0.881", "H -0.515 -2.065 2.397", "H -1.846 -0.453 1.540", "H 0.536 -1.929 -0.999"], "intermediate 2": ["O 1.031 0.252 -1.124", "In -1.034 1.206 -0.780", "Cl 0.162 3.331 -0.157", "Cl -1.213 1.591 -3.219", "Sb -0.591 0.048 1.996", "Br -3.478 1.931 -0.099", "O -1.805 -0.961 -1.159", "O 0.463 -2.426 -0.855", "O 2.596 1.408 0.770", "H 1.667 0.559 -0.425", "H 0.972 -0.728 -1.029", "H 0.557 -1.184 2.205", "H -1.875 -0.690 2.826", "H -0.066 1.066 3.247", "H -2.180 -1.063 -2.049", "H -1.060 -1.613 -1.099", "H 0.598 -2.828 0.019", "H 0.750 -3.094 -1.498", "H 2.502 1.010 1.650", "H 2.003 2.184 0.783"], "saddle 3": ["O 0.619 -1.452 -1.793", "In -1.393 -0.416 -1.466", "Cl -2.273 -2.710 -1.345", "Cl -1.596 0.217 -3.811", "Sb -0.143 -1.125 1.848", "Br -3.418 0.790 -0.323", "O -0.082 1.303 -0.896", "O 2.396 0.191 -0.610", "O -0.918 2.549 1.328", "H 1.384 -0.968 -1.385", "H 0.622 -2.342 -1.403", "H 1.563 -1.245 1.993", "H -0.406 -2.446 2.910", "H -0.246 0.022 3.122", "H -0.360 1.774 -0.059", "H 0.862 1.040 -0.758", "H 3.215 0.510 -1.022", "H 2.630 -0.058 0.300", "H -0.592 2.043 2.091", "H -1.864 2.324 1.279"], "the products' complex": ["O 0.982 -0.640 -0.853", "In -1.256 -1.124 -0.940", "Cl -0.900 -2.769 0.878", "Cl -3.725 -0.913 -0.900", "Sb 1.342 -0.446 3.060", "Br -0.926 -2.679 -3.012", "O -1.278 0.585 0.663", "O 0.991 2.020 -1.369", "O -1.212 0.729 -2.312", "H 1.148 0.332 -0.948", "H 0.872 2.635 -0.627", "H 2.630 0.157 4.022", "H 2.424 -1.308 2.041", "H 1.121 -1.805 4.082", "H -0.607 0.468 1.365", "H -2.129 0.639 1.131", "H 1.648 2.434 -1.951", "H 1.401 -0.907 -0.017", "H -0.488 1.351 -2.048", "H -2.036 1.242 -2.267"], "saddle 4": ["O -0.758 1.153 1.309", "In 0.480 -0.820 1.291", "Cl -1.316 -1.927 2.524", "Cl 2.044 0.172 2.879", "Sb 0.748 -0.859 -1.471", "Br -1.016 1.892 -3.173", "O -2.849 0.723 -0.395", "O 0.570 2.982 -0.225", "O 1.822 -2.864 1.537", "H -0.240 1.838 0.811", "H -1.558 1.000 0.740", "H 2.426 -1.022 -1.670", "H 0.334 -2.464 -1.845", "H -0.173 0.593 -2.512", "H -2.512 1.055 -1.249", "H -2.957 -0.231 -0.531", "H 1.499 2.733 -0.350", "H 0.162 2.848 -1.101", "H 1.453 -3.577 0.990", "H 1.841 -3.225 2.440"], "intermediate 3": ["O -1.466 -1.488 -1.088", "In 0.637 -0.711 -0.683", "Cl 1.538 -3.003 -0.907", "Cl 0.764 0.066 -3.023", "Sb 3.055 0.574 0.336", "Br -0.456 1.472 3.126", "O -0.428 1.236 -0.128", "O -2.927 0.795 -1.176", "O 0.080 -1.277 1.493", "H -2.115 -0.740 -1.155", "H -1.793 -2.059 -0.372", "H 3.566 0.148 1.888", "H 4.496 0.348 -0.516", "H 3.057 2.256 0.475", "H -1.362 1.233 -0.449", "H -0.471 1.398 0.849", "H -3.156 1.166 -2.043", "H -3.728 0.882 -0.635", "H -0.061 -0.488 2.081", "H 0.769 -1.807 1.929"], "saddle 5": ["O -1.423 0.801 1.979", "In -1.192 0.082 -0.195", "Cl -1.549 -2.191 0.556", "Cl -3.440 0.858 -0.791", "Sb 0.520 2.272 -0.752", "Br 2.091 -0.671 0.554", "O -0.830 -0.728 -2.322", "O 0.479 -0.373 3.411", "O 1.284 -2.328 -2.183", "H -1.290 1.762 2.046", "H -0.740 0.386 2.587", "H -0.209 3.658 -1.390", "H 1.350 2.903 0.567", "H 1.742 1.990 -1.870", "H -0.615 -0.005 -2.936", "H -0.047 -1.355 -2.352", "H 1.054 -0.608 2.647", "H 0.179 -1.224 3.769", "H 1.020 -3.245 -2.004", "H 1.614 -1.986 -1.321"]}, "run_times": ["search by a learned potential (OrbMol-v2) plus a model of solvation, 6 runs (11 to 20 atoms): 127 to 1,494 s each on 16 vCPUs (AMD EPYC, Intel Xeon).", "convergence of saddles, with the descents to their ends, by B3LYP-D4 in C-PCM water, in PySCF, 8 runs (20 atoms): 519 to 1,003 s each on 8 vCPUs (AMD EPYC, Intel Xeon).", "relaxation of the lowest candidates by B3LYP-D4 in C-PCM water, in PySCF, 7 runs (20 atoms): 63 to 657 s each on 8 vCPUs (AMD EPYC).", "vibrations by B3LYP-D4 in C-PCM water, in PySCF, 12 runs (20 atoms): 495 to 1,164 s each on 16 vCPUs (AMD EPYC, Intel Xeon).", "def2-TZVPD single points in PySCF, in four functionals in SMD water, and in ωB97M-V also in C-PCM and a vacuum, 19 runs (2 to 20 atoms): 16 to 1,293 s each on 4 vCPUs (AMD EPYC, Intel Xeon).", "search by a learned potential (OrbMol-v2) plus a model of solvation, 4 runs (2 to 9 atoms): 12 to 184 s each on 4 vCPUs (AMD EPYC).", "relaxation of the lowest candidates by B3LYP-D4 in C-PCM water, in PySCF, 5 runs (2 to 11 atoms): 12 to 146 s each on 4 vCPUs (AMD EPYC).", "vibrations by B3LYP-D4 in C-PCM water, in PySCF, 5 runs (2 to 11 atoms): 7 to 268 s each on 4 vCPUs (AMD EPYC, Intel Xeon)."]}